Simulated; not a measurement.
{"title": "The residual resistivity of NiAl (CsCl type) with Mo on sites of Ni, 11.8 for each 100 of all its sites, which is 24% of its Ni sites", "composition, at.%": {"Ni": 38.2, "Al": 50.0, "Mo": 11.8}, "the perfect crystal": "NiAl (CsCl type), Pm-3m (221)", "series": ["The residual resistivity of NiAl (CsCl type) with Mo on sites of Ni", "The residual resistivity of NiAl (CsCl type) with defects, about 12 for each 100 of all the crystal's sites", "The residual resistivity of aluminides with Mo on sites of the other element, about 12 for each 100 of all the crystal's sites"], "method": "The Kubo–Greenwood formula, summed by our own script on the levels and velocities of plane-wave PAW DFT in VASP 6.6.1, in r²SCAN, PBEsol and LDA, all on structures that PBEsol relaxed at 400 eV on 2×2×2 k-points. Each method has one self-consistent run on each cell, on 8 other inequivalent k-points, at 400 eV, with a Gaussian smearing of 0.1 eV and the PBE PAW datasets Al, Ni and Mo. These cells have no spin, since PBEsol, begun with parallel moments, had kept none over 0.15 μB by the end of its relaxation, though its iterations can lose weak ones. A periodic cell conducts perfectly by itself, so each one's conductivity, as a mean over directions, was summed with an added scattering rate η of 0.1 to 0.5 eV (a Lorentzian's half width), and fitted to 1/(ρ + aη) + cη. The result is the cells' mean ρ, and the extrapolation is our own. The atoms are at rest, so it leaves out phonons, as well as grain boundaries, surfaces, spin–orbit coupling and localisation beyond the cell.", "structures found by": "Three supercells of different shapes each had 106 Ni and 106 Al sites. In each, 25 random Ni atoms were replaced by Mo. Each cell was shaken and relaxed on the learned potential PET-MAD, and PBEsol then relaxed its atoms and its cell. The disorder is frozen in, and wasn't annealed. We didn't calculate whether the crystal would hold so much, or would hold it in this form, so a real film may instead have other defects, clusters or a second phase.", "our tests": "We compared about 680 of our results with about 3 defects for each 100 sites, in PBEsol, with the dilute limit by another method and program, which they needn't match exactly. In hosts with ample carriers, about 530 defects with no spin gave a median of 0.99 times that limit, with four fifths between 0.78 and 1.22 times, and all between 0.3 and 2.5. Another 70 weak scatterers, whose limit is under 5 µΩ·cm, gave 0.8 to 2.3 times, and 34 that were run with spin 0.2 to 1.9. In semimetals and other hosts with few carriers, 46 gave 0.1 to 3.3 times. That leaves out the cases that we call unresolved and ten whose guests lay in another place, and no larger amount was compared. The functionals share these errors, so their spread is no bound on them.", "lab check": "This method narrowly passed its lab check on crystals. r²SCAN (or PBEsol, for three with moments) was off by a factor of 1.32 on average, where our limit for passing is 1.35, against the measured residual resistivities of 21 crystals with 2 to 26% of vacancies or solutes. It gave 0.6 to 1.3 times the measured value, but 3.5 times for one nitride whose perfect crystal is unstable. It put in the right order all ten pairs that differ only in amount, and whose measured values differ by over 20%. None had interstitials or exchanged atoms, and none was of NiAl, TiN, Ru, Mo, Rh or Ir.", "results": {"r²SCAN": {"the residual resistivity, in µΩ·cm": 122, "the same from each cell alone, µΩ·cm": [112, 130, 122], "the same from η of 0.2 to 0.6 eV, µΩ·cm": 122, "the same for the perfect crystal, which should give zero, µΩ·cm": 0.3, "states at the Fermi level, per eV and atom": 0.45, "the perfect crystal's states there": 0.38}, "PBEsol": {"the residual resistivity, in µΩ·cm": 121, "the same from each cell alone, µΩ·cm": [111, 128, 123], "the same from η of 0.2 to 0.6 eV, µΩ·cm": 120, "the same for the perfect crystal, which should give zero, µΩ·cm": 0.3, "states at the Fermi level, per eV and atom": 0.48, "the perfect crystal's states there": 0.39}, "LDA": {"the residual resistivity, in µΩ·cm": 120, "the same from each cell alone, µΩ·cm": [111, 128, 123], "the same from η of 0.2 to 0.6 eV, µΩ·cm": 120, "the same for the perfect crystal, which should give zero, µΩ·cm": 0.3, "states at the Fermi level, per eV and atom": 0.47, "the perfect crystal's states there": 0.39}}, "the methods' range, as % of their mean": 2, "the resistivity over the number of defects for each 100 of all the sites, µΩ·cm": {"r²SCAN": 10, "PBEsol": 10, "LDA": 10}, "each element's rough share of the states at the Fermi level within the atoms' spheres, in r²SCAN, %": {"Ni": 59, "Al": 6, "Mo": 35}, "the relaxed cells, in PBEsol": {"density, g/cm³": 6.23, "the perfect crystal's density, g/cm³": 6.1, "swelling over the perfect crystal with as many sites, % by volume (unsure by 0.5 points or more)": 7.8, "the largest principal strain of any cell against the perfect crystal, at equal volumes, % (unsure by up to 2 points)": 2.5, "rms move of the atoms from their sites, Å": 0.15, "shortest and typical distance from an atom of the first element to the nearest of the second, Å": {"Mo–Mo": [2.44, 2.68], "Mo–Ni": [2.73, 2.88], "Mo–Al": [2.48, 2.57], "Ni–Ni": [2.66, 2.8], "Ni–Al": [2.35, 2.45], "Al–Al": [2.64, 2.78]}}, "the first cell": {"vectors, Å": [[0.005, -11.768, 5.779], [2.966, -5.916, -11.62], [14.679, 2.931, 2.881]], "atoms, Å": [["Al", 4.62, -10.52, -7.47], ["Al", 4.4, -16.15, -4.38], ["Al", 4.55, -13.22, -4.35], ["Al", 4.48, -13.18, -1.47], ["Al", 4.47, -10.31, -4.25], ["Al", 4.47, -10.34, -1.45], ["Al", 4.4, -10.31, 1.38], ["Al", 4.3, -10.22, 4.33], ["Al", 4.47, -7.25, -7.35], ["Al", 4.52, -7.56, -4.26], ["Al", 4.45, -7.47, -1.45], ["Al", 4.42, -7.48, 1.33], ["Al", 4.27, -7.37, 4.27], ["Al", 4.39, -4.43, -7.36], ["Al", 4.59, -4.31, -4.18], ["Al", 4.42, -4.58, -1.44], ["Al", 4.35, -4.48, 1.36], ["Al", 7.42, -10.37, -7.34], ["Al", 4.41, -13.17, 1.34], ["Al", 4.23, -1.21, -1.27], ["Al", 4.39, -1.39, 1.43], ["Al", 7.4, -16.17, -4.43], ["Al", 7.3, -13.24, -4.38], ["Al", 7.36, -13.14, -1.57], ["Al", 7.43, -10.3, -4.44], ["Al", 7.42, -10.33, -1.43], ["Al", 7.36, -10.31, 1.4], ["Al", 7.44, -10.25, 4.29], ["Al", 7.41, -7.36, -7.4], ["Al", 7.43, -7.43, -4.32], ["Al", 7.37, -7.45, -1.43], ["Al", 7.36, -7.48, 1.38], ["Al", 7.5, -7.48, 4.18], ["Al", 10.46, -13.4, -4.27], ["Al", 7.48, -4.56, -7.51], ["Al", 7.46, -4.6, -4.09], ["Al", 7.4, -4.51, -1.44], ["Al", 7.37, -4.42, 1.37], ["Al", 7.31, -4.35, 4.27], ["Al", 7.48, -13.12, 1.53], ["Al", 7.52, -1.41, -1.45], ["Al", 7.33, -1.43, 1.36], ["Al", 10.23, -7.4, -7.36], ["Al", 10.32, -16.19, -4.39], ["Al", 10.37, -13.28, -1.45], ["Al", 10.27, -10.19, -4.41], ["Al", 10.33, -10.3, -1.44], ["Al", 10.34, -10.33, 1.39], ["Al", 10.32, -10.26, 4.31], ["Al", 10.23, -7.39, -4.38], ["Al", 10.26, -7.39, -1.36], ["Al", 10.3, -7.39, 1.42], ["Al", 10.31, -7.47, 4.21], ["Al", 13.17, -13.51, -4.25], ["Al", 10.24, -4.48, -7.28], ["Al", 10.26, -4.52, -4.3], ["Al", 10.27, -4.49, -1.44], ["Al", 10.14, -4.55, 1.39], ["Al", 10.1, -4.35, 4.1], ["Al", 10.31, -1.47, -4.34], ["Al", 10.25, -1.45, -1.51], ["Al", 10.05, -1.32, 1.47], ["Al", 13.13, -7.34, -7.31], ["Al", 10.26, 1.47, 1.52], ["Al", 13.17, -13.27, -1.45], ["Al", 13.0, -10.08, -4.19], ["Al", 13.18, -10.27, -1.47], ["Al", 13.18, -10.3, 1.41], ["Al", 13.22, -10.24, 4.32], ["Al", 13.07, -7.4, -4.46], ["Al", 13.16, -7.42, -1.45], ["Al", 13.16, -7.41, 1.46], ["Al", 13.16, -7.38, 4.32], ["Al", 13.29, -7.43, 7.19], ["Al", 13.2, -4.55, -7.22], ["Al", 12.98, -4.61, -4.44], ["Al", 13.16, -4.52, -1.41], ["Al", 13.33, -4.6, 1.42], ["Al", 13.32, -4.52, 4.22], ["Al", 16.39, -10.34, -4.47], ["Al", 13.08, -1.37, -4.35], ["Al", 13.27, -1.45, -1.52], ["Al", 13.48, -1.33, 1.48], ["Al", 13.31, -1.46, 4.24], ["Al", 13.24, 1.53, 1.51], ["Al", 16.22, -4.48, -7.31], ["Al", 16.19, -13.3, -1.53], ["Al", 16.04, -10.18, -1.44], ["Al", 16.1, -10.26, 1.44], ["Al", 1.49, -13.17, 1.4], ["Al", 16.23, -7.43, -4.47], ["Al", 16.15, -7.42, -1.4], ["Al", 1.45, -10.38, -1.47], ["Al", 1.46, -10.35, 1.38], ["Al", 1.46, -10.24, 4.32], ["Al", 16.36, -4.59, -4.41], ["Al", 16.08, -4.73, -1.38], ["Al", 1.42, -7.5, -1.48], ["Al", 1.44, -7.47, 1.35], ["Al", 4.46, -13.34, -7.36], ["Al", 16.18, -1.27, -4.31], ["Al", 1.32, -4.15, -4.31], ["Al", 1.48, -4.4, -1.44], ["Al", 1.56, -4.54, 1.33], ["Al", 1.48, -1.32, -1.41], ["Al", 4.49, -7.26, -10.18], ["Ni", 0.08, -5.92, 2.8], ["Ni", 0.03, -11.72, 5.76], ["Ni", 2.98, -14.72, -5.83], ["Ni", 3.0, -11.73, -2.89], ["Ni", 2.92, -11.74, -0.1], ["Ni", 2.92, -11.68, 2.86], ["Ni", 3.0, -8.92, -5.83], ["Ni", 2.96, -8.92, -2.8], ["Ni", 2.95, -8.91, -0.04], ["Ni", 2.86, -8.89, 2.77], ["Ni", 2.91, -5.88, -8.75], ["Ni", 2.87, -6.07, -0.09], ["Ni", 2.96, -6.08, 2.68], ["Ni", 3.05, -2.9, -5.79], ["Ni", 2.93, -2.89, 0.06], ["Ni", 2.82, 0.19, 0.12], ["Ni", 5.89, -14.69, -5.81], ["Ni", 5.88, -14.73, -2.92], ["Ni", 5.89, -11.79, -5.82], ["Ni", 5.97, -11.7, -2.9], ["Ni", 5.91, -11.81, -0.01], ["Ni", 5.95, -8.85, -8.83], ["Ni", 6.0, -8.94, -2.89], ["Ni", 5.91, -8.91, -0.08], ["Ni", 5.86, -8.88, 2.84], ["Ni", 5.94, -5.83, -8.82], ["Ni", 5.9, -6.05, -2.83], ["Ni", 5.91, -5.92, -0.05], ["Ni", 5.99, -2.85, -2.88], ["Ni", 5.85, -2.97, 2.78], ["Ni", 5.94, 0.08, -0.01], ["Ni", 8.85, -14.7, -2.94], ["Ni", 8.91, -11.85, -5.87], ["Ni", 8.89, -11.79, -0.04], ["Ni", 8.88, -11.68, 2.86], ["Ni", 8.84, -8.77, -5.92], ["Ni", 8.86, -8.85, -2.84], ["Ni", 8.85, -8.9, 0.03], ["Ni", 8.95, -8.92, 2.77], ["Ni", 8.84, -8.84, 5.75], ["Ni", 8.9, -5.96, -8.85], ["Ni", 8.82, -5.91, -5.82], ["Ni", 8.89, -6.05, -2.77], ["Ni", 8.79, -6.01, 0.02], ["Ni", 8.77, -5.97, 2.8], ["Ni", 8.91, -2.98, -2.88], ["Ni", 8.82, -2.97, -0.07], ["Ni", 8.74, -2.84, 2.78], ["Ni", 8.85, 0.15, -0.01], ["Ni", 11.8, -14.91, -2.81], ["Ni", 11.78, -11.79, -2.89], ["Ni", 11.78, -11.74, -0.04], ["Ni", 11.71, -11.73, 2.87], ["Ni", 11.66, -8.84, -5.9], ["Ni", 11.62, -8.73, -2.81], ["Ni", 11.74, -8.83, -0.03], ["Ni", 11.77, -8.84, 2.81], ["Ni", 11.72, -8.84, 5.82], ["Ni", 11.64, -5.87, -8.69], ["Ni", 11.56, -6.0, -5.89], ["Ni", 11.68, -6.0, -2.9], ["Ni", 11.73, -5.92, 0.01], ["Ni", 11.7, -5.91, 2.86], ["Ni", 11.71, -3.02, -5.8], ["Ni", 11.73, -3.0, -2.88], ["Ni", 11.73, 0.01, 2.93], ["Ni", 14.72, -14.78, -2.82], ["Ni", 14.66, -11.77, -0.08], ["Ni", 14.57, -11.68, 2.85], ["Ni", 14.73, -8.81, -2.98], ["Ni", 14.56, -8.84, 0.03], ["Ni", 14.63, -8.87, 2.88], ["Ni", 14.73, -8.79, 5.75], ["Ni", 14.76, -5.95, -5.89], ["Ni", 14.61, -6.1, 0.01], ["Ni", 14.72, -6.04, 2.81], ["Ni", 14.71, -5.98, 5.67], ["Ni", 14.69, -3.01, -0.03], ["Ni", 14.73, -3.02, 2.8], ["Ni", 14.71, 0.2, 0.06], ["Ni", 14.87, 0.08, 2.9], ["Mo", 2.93, -14.61, -2.97], ["Mo", 3.04, -11.76, -5.81], ["Mo", 3.14, -8.9, -8.78], ["Mo", 2.91, -5.86, -5.54], ["Mo", 2.88, -5.95, -3.1], ["Mo", 3.02, -2.85, -2.81], ["Mo", 5.86, -11.77, 2.94], ["Mo", 5.9, -8.89, -5.92], ["Mo", 5.9, -8.72, 5.74], ["Mo", 5.93, -5.81, -5.81], ["Mo", 5.88, -5.97, 2.85], ["Mo", 6.16, -3.06, -5.8], ["Mo", 5.83, -2.89, -0.16], ["Mo", 8.92, -11.78, -3.0], ["Mo", 8.68, -2.99, -5.79], ["Mo", 11.88, -11.82, -5.84], ["Mo", 11.48, -5.77, 5.94], ["Mo", 11.76, -2.89, 0.18], ["Mo", 11.76, -2.91, 2.67], ["Mo", 11.78, -0.04, 0.03], ["Mo", 14.69, -11.78, -3.08], ["Mo", 14.68, -8.96, -5.93], ["Mo", 14.63, -5.97, -2.99], ["Mo", 14.66, -2.99, -5.59], ["Mo", 14.74, -3.07, -3.09]]}, "run_times": ["relaxations with the learned potential PET-MAD, and not DFT, 4 runs (212 atoms): 28 to 439 s each on 4 vCPUs (AMD EPYC, Intel Xeon).", "PBEsol test for moments, in VASP, 4 runs (212 atoms): 1,527 to 2,890 s each on 32 vCPUs (AMD EPYC).", "PBEsol relaxation, in VASP, 7 runs (212 atoms): 535 to 6,244 s each on 32 vCPUs (AMD EPYC, Intel Xeon).", "r²SCAN single point with optical matrix elements, in VASP, 6 runs (212 atoms): 2,941 to 4,125 s each on 32 vCPUs (AMD EPYC, Intel Xeon).", "PBEsol single point with optical matrix elements, in VASP, 6 runs (212 atoms): 1,494 to 2,609 s each on 32 vCPUs (AMD EPYC, Intel Xeon).", "LDA single point with optical matrix elements, in VASP, 6 runs (212 atoms): 1,559 to 3,405 s each on 32 vCPUs (AMD EPYC)."]}